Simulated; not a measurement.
{"defect": "a dangling bond on Si, backed by three O", "passivant": "Al in place of the Si", "place": "4.3 Å into the amorphous SiO₂ from interface 2, strained Si₀.₇₅Ge₀.₂₅(110) under SiO₂", "stack": "SiO₂ on strained Si₀.₇₅Ge₀.₂₅(110)", "series": ["one dangling bond's passivants (at H127, a dangling bond on Si, backed by three O) in a stack of SiO₂ on strained Si₀.₇₅Ge₀.₂₅(110), by the passivant", "Al in place of the Si on the dangling bonds in a stack of SiO₂ on strained Si₀.₇₅Ge₀.₂₅(110)", "Al in place of the X (X is the site's own atom), at the dangling bond that H127 leaves in a stack of SiO₂ on Si(110), and in stacks of the same bonding, by the channel's share of Ge"], "model": "The clean cell has 231 atoms and is 10.9 × 11.5 Å in the plane. It repeats 19 Å of Si₀.₇₅Ge₀.₂₅ and 12 Å of amorphous SiO₂, with no vacuum. In the plane the Si₀.₇₅Ge₀.₂₅ has r²SCAN's lattice constant of Si (a = 5.444 Å). The alloy has its share of Ge in each plane, at random, but its atoms that bond to the film's anions are all Si, and so are those that bear H. Its band edges are those of a 16-atom cell, which in r²SCAN lay within 0.06 eV (about 10% of the gap) of the mean of six random 64-atom ones. The film is one small, fully bonded network of about 2.3 g/cm³, which stands in for the glass. The channel's atoms with one, two and three bonds to O number 10, 1 and 0 at interface 1, and 10, 0 and 0 at interface 2. The cell has the bonds of a model of SiO₂ on Si(110). That is one of 48 networks that were annealed by switching bonds under a model of springs, with six H atoms on chosen sorts of site. The learned potential PET-MAD relaxed the lowest, and r²SCAN chose among eight for a low energy, a clean gap, a small field in the channel and a usual density. The cell was aged until 47 anneals and pushes with PET-MAD proposed nothing that r²SCAN put 0.01 eV lower. r²SCAN then relaxed its atoms and its period. A real interface has many local structures, and this is only one.", "method": "Plane-wave PAW DFT in our DFT code, with waves that fade out about a cutoff of 510 eV and end at 561, the one k-point (¼, ¼, ¼) and 0.01 eV of Gaussian smearing. The meta-GGA r²SCAN and the screened hybrid HSE06 each relaxed all the atoms, at a fixed lattice. The learned potential PET-MAD, which knows no charge, relaxed 22 starts of the bare defect and 14 with the passivant, and proposed their forms. Rough neutral single points, and then the relaxed states' orbitals, suggested which charges could be stable with the Fermi level between about -1.6 and 2.5 eV on HSE06's scale below. No charge past ±4 was tried, nor past ±2 in a cell that differs from the clean one only by an O atom or an added H. r²SCAN relaxed the likeliest forms, and any that were built by rule, with the charge +1, 0 or −1 when bare and 0 with the passivant. HSE06 relaxed the lowest of them, and further starts. Each charge's lowest state was then solved again with a free spin and a search for lower electronic states. A charge counts only if it stays at the defect, and its periodic images are removed by this study's own solution of Komsa and Pasquarello's model for layered dielectrics. The single points are only of the charges that HSE06 holds. So small a cell can't show a shallow level. A layer's band edges are calculated apart, in the same functional on a k-mesh, and lined up by the potential at its inner atoms. They are the bulk material's, and lack a thin layer's confinement, though a monolayer's are those of the lone sheet. A crystal's have r²SCAN's shift from spin–orbit coupling, which nothing else has, and a glass's lie in the tails of its bands. No energy has vibrations or temperature.", "known_errors": "Against 10 measured activation energies of H₂'s reaction with dangling bonds and of the H's loss, with zero-point terms, HSE06 was 0.35 eV off on average (16% of their size). That missed our marks, but beat predicting no change between like cases. The others' mean misses were: HISS 0.36 eV (17%), r²SCAN 0.39 eV (18%). At the Si and Ge of a channel, its barriers counted from H₂ in the gas were on average 0.33 eV too low (21%), and its energies to free an H atom 0.48 eV too high (18%). Some of the measured barriers count from H₂ dissolved in the oxide, which could move that first error by 0.1 eV (6%) either way. Those are all in Si, SiGe, SiC or SiO₂, and no other material's, passivant's or step's energy was checked. r²SCAN's anharmonic X–H stretches were on average 2.6% from 12 measured ones, some of them on free surfaces. That failed our check, as it did no better between like cases than predicting no change. Against 10 measured levels of dangling bonds at Si and SiC under SiO₂, HSE06 was 0.58 eV off on average (28% of the gap). That failed our check, as it did no better between like cases than predicting no change. On Si its +1/0 levels were on average 0.31 eV too low (28%), and its 0/−1 levels 0.13 eV too high (12%). On SiC those of a C adatom over a second-layer C, which may not be the measured centre, were 2.01 eV too high (62%). Against 46 measured levels of main-group defects in bulk crystals, placed in the middle of such stacks' channels, HSE06 gave a value for 43, and was 0.13 eV off on average (7% of the gap). That missed our marks, but beat predicting no change between like cases. Against 24 measured levels of transition metals placed likewise, HSE06 was 0.18 eV off on average (13% of the gap). That passed our check. Against 9 measured levels in insulators, which are less surely assigned, HSE06 gave a value for 7, and was 0.54 eV off on average (8% of the insulator's calculated gap), mostly too low. That missed our marks, but beat predicting no change between like cases. Against 36 measured valence offsets at insulators, HSE06 was 0.73 eV off on average (36% of their size), mostly too low. That missed our marks, but beat predicting no change between like cases. HSE06's isotropic hyperfine couplings were a median of 22% from 9 measured ones. That missed our marks, but beat predicting no change between like cases. A 4×4 k-mesh moved r²SCAN's formation energies of seven defects by up to 0.03 eV (about 1%) in a stack on Si that is 12 Å wide, and a Si vacancy's by 0.18 eV (about 5%) in one of 11 Å. The search for forms had one round unless the method says two, and it can miss a lower one, above all in a glass. After one round, a harder search put some charge over 0.1 eV lower in r²SCAN in 18 of 70 random defects, by 0.55 eV on average (19% of those formation energies) and up to 1.3. After two, a third round did so in 8 of 50 others, by 0.47 eV on average (23% of those formation energies) and up to 1.0. A state with fewer than two unpaired electrons had our DFT code's light search for lower electronic states, and its standard one lowered none of 180 such states. In 139 defects, VASP's r²SCAN levels on the same structures differed by 0.02 eV on average (0.8% of the first layer's HSE06 gap). In 73 cases drawn at random, a wider search from another seed found a passivated form over 0.1 eV lower in r²SCAN for 21, by up to 3.44 eV (74% of its binding energy). In 69 cases, VASP's r²SCAN binding energy on the same structures differed by 0.03 eV on average (0.5%).", "notes": ["Bare: In r²SCAN the search found a lower electronic state for charge −1, whose energy is given without a relaxation of its own.", "Bare: The defect may have further levels in its own layer's wider gap, since a charge whose orbital lies in the bands of Si₀.₇₅Ge₀.₂₅ can't be kept on it here.", "Bare: At a level outside the gap of Si₀.₇₅Ge₀.₂₅, one of the two charges would in time give its carrier to those bands. It stays at the defect here, since this thin cell's gap is wider or its own atoms hold it.", "With the passivant: No other charge was run, as no form had an orbital at the defect that could take one in that range. This cell can't show a shallow level.", "With the passivant: The defect may have further levels in its own layer's wider gap, since a charge whose orbital lies in the bands of Si₀.₇₅Ge₀.₂₅ can't be kept on it here.", "Bare: In a separate study of the same states, a cell of twice the area moved HSE06's level +1/0 by -0.12 eV (13% of the gap). So the levels aren't converged to better than that."], "conventions": "Edges, levels and orbitals count from each functional's own valence edge of Si₀.₇₅Ge₀.₂₅, where that layer comes nearest to the bare defect. A built-in field makes that edge vary with depth, which moves any energy that changes the charge. A binding energy is what it takes to remove the passivant, and a reaction energy is negative where passivation gives energy off. A solid element has its r²SCAN structure, a dense k-mesh, and no spin unless it's Cr, Mn, Fe, Co or Ni. A hybrid's energy for a metal is a doubtful zero, as the program often warned there of an unstable state, and its search lowered Co and Ni by 0.1 to 0.3 eV an atom. An energy at an edge or at mid-gap has the Fermi level there in Si₀.₇₅Ge₀.₂₅, and each defect in its lowest held charge. Atoms keep their numbers in the clean stack, added ones follow those, and z runs across the layers. Each near atom is at its periodic image nearest the defect, so a bond may cross the cell's edge. An IAO charge is an atom's charge in our DFT code's intrinsic atomic orbitals.", "band_edges_eV": {"HSE06": {"Si₀.₇₅Ge₀.₂₅": {"valence": 0.0, "conduction": 0.9}, "amorphous SiO₂": {"valence": -3.86, "conduction": 3.61}}, "HISS": {"Si₀.₇₅Ge₀.₂₅": {"valence": 0.0, "conduction": 1.16}, "amorphous SiO₂": {"valence": -4.38, "conduction": 4.16}}, "TASK": {"Si₀.₇₅Ge₀.₂₅": {"valence": 0.0, "conduction": 0.82}, "amorphous SiO₂": {"valence": -3.62, "conduction": 4.88}}, "r²SCAN": {"Si₀.₇₅Ge₀.₂₅": {"valence": 0.0, "conduction": 0.55}, "amorphous SiO₂": {"valence": -3.26, "conduction": 3.1}}, "G₀W₀ from HSE06, in the bulk crystal, on HSE06's scale, with no like correction to the defect's levels": {"known_error": "G₀W₀'s edges aren't shown to be better than the hybrids'. It has no vertex terms or vibrations, its gap of Si is 1.41 eV, or 26% over the 1.12 measured at room temperature, and a start from r²SCAN made seven crystals' gaps 6 to 15% narrower.", "Si₀.₇₅Ge₀.₂₅": {"valence": -0.55, "conduction": 0.61}}}, "reaction_energy_at_mid-gap_eV": {"exchanging atoms with fcc Al and Si": {"HSE06": -1.6, "HISS": -1.62, "r²SCAN": -1.7}}, "effect on the gap of Si₀.₇₅Ge₀.₂₅": {"bare, it has a deep level in the gap; with the passivant, it is neutral across the gap": ["HSE06", "HISS", "r²SCAN"]}, "lowest_held_charges_as_the_Fermi_level_rises_through_that_gap": {"bare": {"HSE06": ["+1", "0"], "HISS": ["+1", "0"], "TASK": ["0"], "r²SCAN": ["+1", "0"]}, "passivated": {"HSE06": ["0"], "HISS": ["0"], "r²SCAN": ["0"]}}, "charge_transition_levels_eV": {"bare": {"0/−1": {"HSE06": 1.73, "HISS": 2.1, "TASK": 1.83, "r²SCAN": 1.35}}, "passivated": "No deep level was found."}, "agreement_of_the_functionals": {"all_give_the_reaction_with_the_elements_one_sign": true, "all_give_one_effect_on_the_gap": true}, "bare_at_mid-gap_in_HSE06": [{"charge": "+1", "net_spin_moment_mu_B": 0, "atoms": [{"atom": "Si126", "bonds_angstrom": {"O208": 1.567, "O204": 1.585, "O172": 1.593, "O168": 1.815}, "bond_angles_degrees": [101.8, 105.2, 109.5, 112.2, 113.9, 114.4], "iao_charge": 1.84, "iao_charge_in_the_clean_stack": 1.58}], "new_bonds_angstrom": {"Si126–O168": 1.81}, "largest_move_of_a_host_atom_angstrom": {"within 5 Å": 1.83, "beyond": 0.72}, "included_correction_for_periodic_images_eV": 0.11}], "passivated_in_HSE06": [{"charge": "0", "net_spin_moment_mu_B": 0, "atoms": [{"atom": "Al232", "bonds_angstrom": {"O208": 1.655, "O172": 1.668, "O204": 1.672}, "bond_angles_degrees": [116.1, 118.9, 125.0], "iao_charge": 1.51}], "new_bonds_angstrom": {"O172–Al232": 1.67, "O204–Al232": 1.67, "O208–Al232": 1.65}, "largest_move_of_a_host_atom_angstrom": {"within 5 Å": 0.22, "beyond": 0.11}, "included_correction_for_periodic_images_eV": 0.0, "near_atoms_angstrom": {"Al232": [0.0, 0.0, 0.0], "O208": [-1.65, -0.08, -0.07], "O172": [0.65, 0.65, 1.39], "O204": [0.89, -0.56, -1.3], "Si139": [0.42, -0.69, -2.82], "Si143": [2.11, 0.55, 2.0], "Si147": [-2.88, -1.08, 0.07], "O199": [2.81, -0.86, 1.58], "O210": [-1.0, -1.48, -2.97], "O194": [0.17, 0.78, -3.38], "O168": [1.22, -3.3, 0.4], "O203": [-2.56, -2.51, -0.61], "O169": [-3.05, -1.47, 1.65], "O212": [3.05, 1.74, 1.41], "O217": [-0.96, -3.17, 1.86], "O200": [-1.35, -1.34, 3.64], "Si144": [-2.12, -2.35, 2.64]}}], "higher_forms_with_the_passivant": {"charge 0": {"HSE06": [{"eV_higher": 0.09, "net_spin_moment_mu_B": 0, "new_bonds_angstrom": {"O168–Al232": 2.08, "O172–Al232": 1.71, "O204–Al232": 1.69, "O208–Al232": 1.68}}]}}, "run_times": ["r²SCAN relaxation in our DFT code, 9 runs (230 to 231 atoms): 51 to 594 s each on 16 vCPUs (AMD EPYC, Intel Xeon).", "search of the defect's forms with the learned potential PET-MAD, 2 runs (230 atoms): 206 to 583 s each on 16 vCPUs (AMD EPYC, Intel Xeon).", "r²SCAN single point with a search for lower states in our DFT code, 4 runs (230 to 231 atoms): 155 to 1,405 s each on 16 vCPUs (AMD EPYC, Intel Xeon).", "r²SCAN rough single points on the proposed forms in our DFT code, 5 runs (230 atoms): 26 to 140 s each on 16 vCPUs (AMD EPYC, Intel Xeon, Intel Xeon 6975P-C).", "HSE06 relaxation in our DFT code (231 atoms): 279 s on 16 vCPUs (AMD EPYC).", "HSE06 single point with a search for lower states in our DFT code, 4 runs (230 to 231 atoms): 31 to 43 s each on one H200.", "HSE06 relaxation in our DFT code, 3 runs (230 atoms): 14 to 30 s each on one H200.", "HISS single point with a search for lower states in our DFT code, 4 runs (230 to 231 atoms): 48 to 75 s each on one H200.", "TASK single point with a search for lower states in our DFT code, 4 runs (230 to 231 atoms): 124 to 415 s each on 16 vCPUs (AMD EPYC, Intel Xeon).", "r²SCAN relaxation in our DFT code, 3 runs (230 atoms): 12 to 13 s each on one H100.", "r²SCAN single point with a search for lower states in our DFT code (230 atoms): 11 s on one H100.", "HSE06 relaxation in our DFT code, 2 runs (230 atoms): 17 to 19 s each on one H100.", "HSE06 single point with a search for lower states in our DFT code (230 atoms): 34 s on one H100.", "HISS single point with a search for lower states in our DFT code (230 atoms): 50 s on one H100."]}